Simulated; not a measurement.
{"formula": "HfFe4Pt", "space_group": "F-43m", "property": "magnetic ground state among collinear orders", "method": {"name": "r²SCAN", "program": "dft", "known_error": "On metals of V to Ni other than oxides and halides in our tests, it told rightly whether a magnet has a net moment or is an antiferromagnet in 82 of 96, made strong magnets' net moments 14% too large on average, and gave moments to 13 of 22 that have no magnetic order. Its competing phases and elements may have used any of our builds. Put on one zero, their energies agreed within 0.13 meV per atom in nine of ten, but about one magnetic run in fifty ended in another state."}, "notes": ["The moments are spins alone, and a site's is that within a sphere whose radius is about 0.4 of its atom's shortest bond.", "The values with spin–orbit coupling rest on a further run, with no atom moved and the spins started along c. All the others leave it out.", "Moments that are too large can reverse the polarisation's sign, as they do in iron.", "r²SCAN puts the magnetic metals Cr, Fe and Co too low in energy beside many of their compounds, so one that has been made can seem unstable, most of all where that element is among its competing phases.", "In our tests r²SCAN made most magnetic metals' net moments too large, a few by over half. A weak moment can be several times too large, and even a large one may not be real."], "caution": "Some of these results are doubtful; see the notes after them.", "structure": {"cell": {"a": 6.889}, "sites": [["Hf", "4a", 0, 0, 0], ["Fe", "16e", 0.6249, 0.6249, 0.6249], ["Pt", "4c", 0.25, 0.25, 0.25]], "relaxed_in": "r²SCAN", "starting_structure": "a calculated one from the Alexandria database"}, "values": {"magnetic_order": "ferromagnetic", "kind_of_order_is_decided_in_this_method": true, "net_moment_μB_per_formula_unit": 9.66, "magnetisation_T": 1.38, "site_moments_μB": {"Hf": -0.43, "Fe": 2.63, "Pt": 0.33}, "spin_polarisation_at_fermi_level_percent": -70, "with_spin_orbit": {"sizes_of_spin_moments_μB": {"Hf": 0.39, "Fe": 2.68, "Pt": 0.36}, "net_spin_moment_μB_per_formula_unit": 10.01}, "without_it_on_the_same_k_points": {"sizes_of_spin_moments_μB": {"Hf": 0.4, "Fe": 2.68, "Pt": 0.37}, "net_spin_moment_μB_per_formula_unit": 10.03}, "list_of_orders": [{"order": "parallel spins", "energy_meV_per_magnetic_atom": 0}, {"order": "spins opposed in 1/4 of the Fe–Fe pairs at 2.44 Å and half at 4.22 Å", "energy_meV_per_magnetic_atom": 105}, {"order": "spins opposed in 1/3 of the Fe–Fe pairs at 2.44 Å and 2/3 at 4.22 Å", "energy_meV_per_magnetic_atom": 156}, {"order": "spins opposed in 2/3 of the Fe–Fe pairs at 2.44 Å and 1/3 at 4.22 Å", "energy_meV_per_magnetic_atom": 375}]}, "ground_state": {"method": "r²SCAN", "program": "dft", "energy_above_hull_meV_per_atom": 107}, "notes_on_the_results": {"notes": ["By their coarse meshes of k-points, the list's energies can be several meV off.", "The polarisation is averaged over about 0.1 eV, and is negative since it favours the minority spin.", "The opposed moments on Hf are too small to count in the order's name, and over 0.5 μB they would make it ferrimagnetic.", "This is the lowest state found from nine collinear starts. The list's distances and energies, per Fe, are from rougher runs with fewer k-points, on the structure relaxed from parallel spins. With the two compared states relaxed and with the full k-points, the best other state lies 103 meV per Fe higher. The list leaves out further states, from +201 up."]}}